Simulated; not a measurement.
{"step": "Ru(CH2CHCHCH2)* → Ru(CH2CHCHCH)* + H*", "face": "Ru(10-11)", "about": "Part of a network of reactions for the thermal atomic layer deposition of Ru on itself. The slab was cut from the crystal at rev-vdW-DF2's lattice (a = 2.711, c = 4.276 Å), and is 6.5 Å thick, with its lowest 50% of atoms held. In rev-vdW-DF2 its surface energy is 10% above that of the lowest face that was tried, (0001). In rev-vdW-DF2's tests of this slab with Cl, CO and an adatom, a finer k-mesh than the energies' moved an energy of adsorption by up to 0.02 eV (1.0%), a wider cell (where the site was the same) by 0.008 eV (0.4%), and more held layers by 0.09 eV (4.8%), where the percentages are of those energies' mean size.", "method": "Plane-wave PAW DFT in our DFT code. rev-vdW-DF2 made the structures and vibrations, from starts that learned potentials proposed, and r²SCAN+rVV10, optB88-vdW and RPBE are single points on those structures. optB88-vdW is close kin to rev-vdW-DF2, so their agreement shows little, and RPBE has no dispersion, so it binds large fragments too weakly. A star marks what is adsorbed. Each fragment is alone in its cell on a clean face, where a film that grows is crowded and rough. Energies are electronic, with no zero-point energy unless they say so. The slab is Ru56, with its lowest 28 atoms held, in a cell of 0.93 nm² by 25 Å, with a dipole correction. Its k-mesh is 2×2 shifted for structures and 3×3 for energies, which are extrapolated from a Gaussian smearing of 0.2 eV. Each energy had a search for lower electronic states. rev-vdW-DF2's also tested for a magnet, and the other methods have spin only where it found one. Wavenumbers are with the slab held still, so by the reduced mass the stretch of a bond to one of its atoms is too low, by up to about half where that atom is much the lighter. Reactants and products are each at their lowest found, and apart, from runs that aren't among those timed here. Atoms count as bonded within 1.22 times the sum of their covalent radii plus 0.1 Å, and hollows of different stacking aren't told apart.", "search": "The learned potential PET-MAD began 18 scans and 40 guesses with the bonds half made, and refined the lowest, which it also tried at 24 other places. Another learned potential climbed from 32 copies of the lowest tops. DFT tried 3 of the lowest paths, and a lower one may exist. Moves between sites and conformers are taken to be faster than the step. One calculator jumped between all these structures, which is the likely cause of any warning on its trajectory's energy.", "known_errors": ["Against 15 barriers of small molecules on Ru, Rh, Ir and NiAl, derived from measurements (three are those of functionals that match molecular beams, one of them RPBE), the mean absolute error was 0.41 eV (46% of the mean size) in rev-vdW-DF2, 0.50 (55%) in r²SCAN+rVV10, 0.35 (39%) in optB88-vdW and 0.16 (18%) in RPBE. On average rev-vdW-DF2 put the 7 from the gas 0.56 eV (77%) too low, the 5 splittings on the surface 0.29 eV (31%) too low and the 3 recombinations 0.28 eV (22%) too high. In rev-vdW-DF2, 29 differences between them of over 0.2 eV (0.87 on average) were 58% off, and 86% had the right sign. So rev-vdW-DF2 missed our pass mark (0.2 eV and 25%, with differences under 50% off and 85% right in sign). RPBE met it. Trends between faces are barely tested. No measured case had a halogen, a precursor or a large ligand, or was on Mo or a silicide.", "In all 26 whole reactions that were checked against tabulated enthalpies (of metal halides, carbonyls and RuO₄), all four methods put the way from the gaseous precursor to the film too far uphill, by a mean 1.6 to 1.9 eV a molecule (47% to 57% of the mean size). Their spread doesn't show this error, and how it's shared among the steps is unknown.", "A random 162 steps were searched again on PET-MAD alone, about three times as hard and from another seed. In rev-vdW-DF2 its top was over 0.1 eV lower (about 14% of a typical barrier) in 24, and that much higher in 11. Only 10 of the lower ones were converged saddles that lead to the products, and those were at most 0.5 eV lower.", "As a test of the program alone, VASP made r²SCAN+rVV10 single points on the same structures for 1099 steps of smaller fragments without spin. Its barriers differed from our DFT code's by a mean 0.004 eV (0.6% of their mean size), and by at most 0.03."], "outcome": "The top is a saddle that was converged on DFT's forces, with a negative curvature along its mode. DFT relaxations from its two sides gave the structures before and after it. Those could stop at 0.05 eV/Å, so either may be a shelf and no true minimum.", "top_above_the_reactants_eV": {"rev-vdW-DF2": 0.3, "r²SCAN+rVV10": 0.25, "optB88-vdW": 0.47, "RPBE": 0.42, "range": "0.22 eV, 61% of their mean size (0.22 eV without RPBE)"}, "reaction_energy_eV": {"rev-vdW-DF2": -0.37, "r²SCAN+rVV10": -0.49, "optB88-vdW": -0.19, "RPBE": -0.26, "range": "0.30 eV, 92% of their mean size (0.30 eV without RPBE)", "signs": "agree"}, "rates": {"about": "By transition-state theory, at kT/h over the highest in free energy of the top and the two sides, with no tunnelling, diffusion or count of equivalent paths. Where two fragments meet, a constant is per site, and is to be multiplied by both coverages. The adsorbate's atoms vibrate harmonically on a rigid slab, with imaginary modes and those under 50 cm⁻¹ raised to that, which understates the entropy of what is loosely bound.", "°C": [200, 300, 400], "forward": {"rev-vdW-DF2_zero_point_change_to_the_top_eV": -0.18, "rev-vdW-DF2_prefactor_over_the_top_at_300_°C_per_s": "2.5e+12", "log10_rate_constant_per_s": {"rev-vdW-DF2": [11.0, 11.3, 11.5], "r²SCAN+rVV10": [11.5, 11.7, 11.9], "optB88-vdW": [9.2, 9.8, 10.2], "RPBE": [9.8, 10.3, 10.6], "range": [2.3, 1.9, 1.7], "range_without_RPBE": [2.3, 1.9, 1.7]}}, "backward": {"rev-vdW-DF2_zero_point_change_to_the_top_eV": -0.01, "rev-vdW-DF2_prefactor_over_the_top_at_300_°C_per_s": "1.2e+13", "log10_rate_constant_per_s": {"rev-vdW-DF2": [6.0, 7.3, 8.2], "r²SCAN+rVV10": [5.2, 6.7, 7.7], "optB88-vdW": [6.1, 7.3, 8.2], "RPBE": [6.0, 7.3, 8.2], "range": [0.9, 0.6, 0.5], "range_without_RPBE": [0.9, 0.6, 0.5]}}}, "in_rev-vdW-DF2": {"apart": {"Ru(CH2CHCHCH2)*": "Ru to 4 Ru; C to 2 Ru; C to 1 Ru", "Ru(CH2CHCHCH)*": "Ru to 4 Ru; C to 3 Ru; H to 1 Ru; C to 1 Ru", "H*": "H to 3 Ru"}, "along_the_path": {"before": {"eV_against_the_top_on_the_structures_mesh": -0.25, "parting_C2–H4_Å": 1.14, "bonded": "Ru to 4 Ru; C to 3 Ru; C to 1 Ru"}, "top": {"eV_against_the_top_on_the_structures_mesh": 0.0, "parting_C2–H4_Å": 1.52, "bonded": "Ru to 4 Ru; C to 3 Ru; H to 1 Ru (×2); C to 1 Ru"}, "after": {"eV_against_the_top_on_the_structures_mesh": -0.58, "parting_C2–H4_Å": 3.13, "bonded": "Ru to 4 Ru; C to 3 Ru; H to 1 Ru (×2); C to 1 Ru"}}, "at_the_top": {"bonds_to_the_slab_Å": {"Ru1–Ru(s)": [2.43, 2.51, 2.56, 2.6], "C2–Ru(s)": [2.08, 2.21, 2.25], "H3–Ru(s)": [1.96], "H4–Ru(s)": [1.72], "C5–Ru(s)": [2.31]}, "own_bonds_Å": {"C2–H3": 1.17, "C2–C5": 1.43, "Ru1–C7": 2.15, "C5–C7": 1.46, "Ru1–C9": 2.12, "C7–C9": 1.43}, "bader_charge_e": -0.35, "bader_charges_e": {"Ru1": 0.2, "C2": -0.35, "C5": -0.08, "C7": -0.11, "C9": -0.17}, "work_function_eV": {"clean": 5.2, "with_it": 4.38}, "d_band_centre_of_the_bonded_atoms_when_clean_eV": -1.38, "largest_move_of_a_slab_atom_Å": 0.17, "wavenumbers_cm-1": "906i 72 105 166 173 189 229 330 393 401 423 482 526 595 659 799 833 867 882 908 1069 1153 1181 1187 1266 1392 1428 1657 2273 2995 2997 3019 3090", "structure_Å": "Ru1 0.00 0.00 1.50; C2 -3.42 -1.34 1.36; H3 -4.10 -2.25 1.61; H4 -4.48 -0.25 1.38; C5 -2.33 -1.25 2.30; H6 -2.09 -2.15 2.86; C7 -1.75 0.00 2.76; H8 -2.36 0.91 2.67; C9 -0.55 0.02 3.55; H10 -0.28 0.93 4.09; H11 -0.20 -0.91 4.02; Ru(s) 1.00 1.35 -0.26; Ru(s) 0.98 -1.49 -0.26; Ru(s) -1.60 1.39 0.08; Ru(s) -1.60 -1.52 0.13; Ru(s) -3.87 -0.07 -0.22; Ru(s) -3.90 -2.82 -0.26"}}, "run_times": ["a search for a fragment's poses with the learned potential PET-MAD (67 atoms): 1,157 s on 16 vCPUs (Intel Xeon).", "a search for a step's saddles with the learned potential PET-MAD (67 atoms): 648 s on 16 vCPUs (AMD EPYC).", "rev-vdW-DF2 search for a saddle and its ends in our DFT code, with the learned potential PET-MAD choosing the steps, 2 runs (67 atoms): 649 to 680 s each on 16 vCPUs (AMD EPYC).", "rev-vdW-DF2 relaxation of a slab in our DFT code (56 atoms): 27 s on 16 vCPUs (AMD EPYC).", "rev-vdW-DF2 single point on a slab in our DFT code, with a search for lower electronic states, 3 runs (56 to 67 atoms): 19 to 1,151 s each on 16 vCPUs (AMD EPYC, Intel Xeon).", "r²SCAN+rVV10 single point on a slab in our DFT code, with a search for lower electronic states, 2 runs (56 to 67 atoms): 107 to 455 s each on 16 vCPUs (AMD EPYC, Intel Xeon).", "optB88-vdW single point on a slab in our DFT code, with a search for lower electronic states, 2 runs (56 to 67 atoms): 68 to 93 s each on 16 vCPUs (Intel Xeon).", "RPBE single point on a slab in our DFT code, with a search for lower electronic states, 2 runs (56 to 67 atoms): 29 to 41 s each on 16 vCPUs (AMD EPYC).", "searches for saddles and their ends with a learned potential, and not DFT (67 atoms): 18 s on one shared H100.", "rev-vdW-DF2 force constants of an adsorbate by finite differences in our DFT code, 2 runs (67 atoms): 548 to 617 s each on 16 vCPUs (Intel Xeon)."]}